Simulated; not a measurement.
{"material": "amorphous Ti₅₈Ca₂₄La₁₂W₆", "nominal_atomic_percent": {"Ca": 24.0, "La": 12.0, "Ti": 58.0, "W": 6.0}, "how_its_cells_were_made": "The learned potential PET-MAD-S 1.6 cooled 6 melts of about 100 atoms (starting temperature 1700 to 2000 K) at 19 to 22 K/ps, with its pressure corrected to DFT's, to 45% of their starting temperature, and then to 300 K in a few ps. VASP, in r²SCAN at one k-point, without spin, then relaxed each glass's atoms and volume at 0 K. So fast a quench leaves more disorder than a real glass has, and the composition may really crystallise or unmix.", "caution": "Some of these results are doubtful; see the notes after them.", "cell": "Number 3 of 6. One cell's values scatter about the glass's.", "atoms_in_the_cell": {"Ca": 24, "La": 12, "Ti": 58, "W": 6}, "structure": {"method": "A learned potential's quench, relaxed in r²SCAN by VASP.", "cubic_cell_side_angstrom": 13.662, "positions_angstrom": {"Ca": [[13.0, 3.72, 8.98], [0.39, 0.43, 7.05], [7.31, 9.01, 8.8], [5.71, 1.08, 11.0], [12.36, 1.47, 12.23], [11.38, 11.26, 7.7], [1.88, 0.14, 11.06], [12.88, 7.87, 7.6], [9.92, 5.7, 8.13], [11.54, 5.22, 12.19], [3.6, 9.08, 8.52], [5.33, 5.86, 8.97], [9.04, 2.75, 11.27], [1.97, 6.51, 10.21], [10.38, 1.19, 8.05], [9.0, 12.18, 10.82], [3.58, 12.68, 7.71], [10.45, 8.81, 10.54], [1.38, 3.71, 12.27], [7.2, 12.79, 7.81], [0.75, 10.72, 9.81], [8.0, 6.27, 11.52], [1.31, 5.33, 6.23], [3.08, 2.81, 8.74]], "La": [[5.03, 11.2, 11.04], [5.85, 10.66, 5.46], [12.19, 11.61, 12.8], [7.22, 2.96, 7.75], [4.2, 7.49, 5.35], [1.09, 10.27, 5.29], [9.74, 0.0, 0.41], [13.43, 8.27, 12.2], [9.15, 9.0, 5.47], [7.1, 5.97, 5.91], [4.95, 4.44, 12.33], [7.07, 11.48, 0.18]], "Ti": [[2.69, 6.89, 2.66], [6.96, 5.2, 0.76], [1.44, 10.96, 13.35], [7.29, 8.24, 0.45], [7.85, 3.79, 2.8], [3.55, 0.7, 2.39], [13.42, 11.62, 2.42], [0.72, 6.12, 0.72], [12.05, 6.35, 4.78], [8.47, 9.76, 2.53], [12.64, 3.71, 1.03], [3.16, 4.81, 1.17], [9.8, 0.61, 3.27], [12.02, 9.71, 4.14], [5.89, 2.76, 4.59], [0.28, 7.65, 3.73], [7.74, 6.84, 2.79], [5.24, 8.18, 11.96], [11.43, 3.58, 3.38], [5.88, 8.92, 2.81], [1.2, 0.16, 0.75], [11.53, 3.89, 5.99], [3.52, 1.83, 13.6], [9.69, 5.31, 1.46], [7.82, 12.27, 3.39], [12.12, 6.45, 1.92], [4.94, 7.04, 1.1], [12.01, 9.3, 1.34], [3.65, 12.69, 13.6], [5.16, 3.06, 1.9], [5.35, 5.36, 3.32], [7.72, 0.67, 5.2], [2.76, 7.32, 13.36], [5.04, 11.77, 2.36], [7.29, 2.52, 0.23], [5.32, 0.07, 4.4], [3.04, 4.1, 3.72], [9.23, 2.84, 5.0], [10.0, 2.67, 1.23], [10.3, 7.87, 2.92], [0.38, 4.95, 3.12], [10.06, 7.61, 0.19], [1.14, 8.96, 1.52], [7.17, 1.12, 2.56], [1.42, 2.55, 2.08], [12.49, 0.97, 2.35], [3.01, 1.72, 5.11], [4.48, 4.22, 6.13], [4.08, 9.73, 0.48], [3.04, 12.47, 4.44], [9.61, 10.14, 13.59], [0.14, 2.58, 4.59], [11.46, 1.31, 5.14], [12.37, 12.55, 4.59], [9.7, 5.51, 4.48], [9.76, 12.44, 5.26], [3.35, 9.59, 3.19], [10.59, 11.49, 2.64]], "W": [[7.65, 9.35, 11.86], [5.63, 0.46, 0.62], [5.02, 1.51, 6.64], [2.85, 9.33, 11.78], [0.97, 0.22, 3.63], [2.35, 11.7, 2.03]]}}, "density": {"method": "The volume that VASP's r²SCAN gave after the learned potential's quench.", "known_error": "Against 31 measured amorphous metals it was 3% high on average, and its root-mean-square error in a change was 9%.", "g_per_cm3": 4.24}, "resistivity": {"method": "Calculated by the Kubo–Greenwood formula, in r²SCAN without spin, by our plane-wave PAW DFT code, at 500 eV on a shifted 3×3×3 mesh. The formula's delta function is broadened to a half-width of 0.1 eV at 1/e of its height. The conductivity is averaged over the axes. The structure is VASP's relaxed one, with no thermal motion, so the temperature enters only by the Fermi function. Spin–orbit coupling, localisation beyond the cell, and a real sample's impurities, voids and surfaces are left out.", "known_error": "It narrowly missed our bar on 93 measured amorphous metals with under 40% of Mn, Fe and Co. It was about 10% low on average, and the root-mean-square error of the logarithm was 26% (32% among films), against 53% for one constant. By a split made afterwards, the 71 that are based on transition metals give 21% against 28%, with 83% of clearly different pairs in the right order, where our bar is 85%. All ten that measure over 300 µΩ cm came out at 0.4 to 0.7 of that. Only one of the 93 held nitrogen, and none was a boride or phosphide of an early transition metal.", "cautions": ["Some of these results are doubtful; see the notes after them."], "at_300_k_microohm_cm": 210.0, "at_other_broadenings_microohm_cm": {"0.05 eV": 213.0, "0.2 eV": 201.0, "0.4 eV": 194.0}, "notes_on_the_results": {"cautions": ["In this cell, the program found no broadening at which the conductivity is level at 300 K.", "The ten checked alloys that were calculated at over 200 µΩ cm came out at 0.5 to 1.4 of their measured values, and mostly too low."]}}, "density_of_states": {"method": "Our sums over the same levels, in r²SCAN without spin, by our plane-wave PAW DFT code, each broadened by exp(−x²/s²) with s = 0.15 eV, and counting both spins.", "known_error": "It wasn't checked against measurements. A measured Sommerfeld coefficient is larger than the bare one, by the electrons' coupling to vibrations and spins.", "at_the_fermi_level_per_ev_and_atom": 1.1}, "notes_on_the_results": {"caution": ["Some or all of this alloy's cells have partly unmixed, into domains about as wide as a cell. So the values can depend on the cell's size, and needn't be a uniform glass's."]}, "run_times": ["r²SCAN ground state and Kubo–Greenwood sums in our DFT code (100 atoms): 661 s on 16 vCPUs (AMD EPYC)."]}